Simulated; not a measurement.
{"step": "Ni(C2H5)Cl* → NiCl* + C2H5*", "face": "Ni(111)", "about": "Part of a network of reactions for the thermal atomic layer deposition of Ni on itself. The slab was cut from the crystal at rev-vdW-DF2's lattice (a = 3.497 Å), and is 6.1 Å thick, with its lowest 50% of atoms held. It's a magnet in rev-vdW-DF2, with up to 0.7 μB on an atom, and the learned potentials that proposed its structures take no spin. In rev-vdW-DF2's tests of this slab with Cl, CO and an adatom, a finer k-mesh than the energies' moved an energy of adsorption by up to 0.01 eV (0.8%), a wider cell (where the site was the same) by 0.007 eV (0.4%), and more held layers by 0.01 eV (0.6%), where the percentages are of those energies' mean size. r²SCAN+rVV10 makes the clean slab a stronger magnet than rev-vdW-DF2 does (0.81 μB an atom against 0.65), and can stand apart on it: counted from CH₄ and H₂, it puts a C atom 0.48 eV higher, against at most 0.13 on the pure metals without spin.", "method": "Plane-wave PAW DFT in our DFT code. rev-vdW-DF2 made the structures and vibrations, from starts that learned potentials proposed, and r²SCAN+rVV10, optB88-vdW and RPBE are single points on those structures. optB88-vdW is close kin to rev-vdW-DF2, so their agreement shows little, and RPBE has no dispersion, so it binds large fragments too weakly. A star marks what is adsorbed. Each fragment is alone in its cell on a clean face, where a film that grows is crowded and rough. Energies are electronic, with no zero-point energy unless they say so. The slab is Ni64, with its lowest 32 atoms held, in a cell of 0.85 nm² by 22.5 Å, with a dipole correction. Its k-mesh is 2×2 shifted for structures and 3×3 shifted for energies, which are extrapolated from a Gaussian smearing of 0.2 eV. Each energy had a search for lower electronic states. rev-vdW-DF2's also tested for a magnet, and the other methods have spin only where it found one. Wavenumbers are with the slab held still, so by the reduced mass the stretch of a bond to one of its atoms is too low, by up to about half where that atom is much the lighter. Reactants and products are each at their lowest found, and apart, from runs that aren't among those timed here. Atoms count as bonded within 1.22 times the sum of their covalent radii plus 0.1 Å, and hollows of different stacking aren't told apart.", "search": "The learned potential PET-MAD began 18 scans and 40 guesses with the bonds half made, and refined the lowest, which it also tried at 24 other places. Another learned potential climbed from 32 copies of the lowest tops. DFT tried 3 of the lowest paths, and a lower one may exist. Moves between sites and conformers are taken to be faster than the step. One calculator jumped between all these structures, which is the likely cause of any warning on its trajectory's energy.", "known_errors": ["Against 15 barriers of small molecules on Ru, Rh, Ir and NiAl, derived from measurements (three are those of functionals that match molecular beams, one of them RPBE), the mean absolute error was 0.41 eV (46% of the mean size) in rev-vdW-DF2, 0.50 (55%) in r²SCAN+rVV10, 0.35 (39%) in optB88-vdW and 0.16 (18%) in RPBE. On average rev-vdW-DF2 put the 7 from the gas 0.56 eV (77%) too low, the 5 splittings on the surface 0.29 eV (31%) too low and the 3 recombinations 0.28 eV (22%) too high. In rev-vdW-DF2, 29 differences between them of over 0.2 eV (0.87 on average) were 58% off, and 86% had the right sign. So rev-vdW-DF2 missed our pass mark (0.2 eV and 25%, with differences under 50% off and 85% right in sign). RPBE met it. Trends between faces are barely tested. No measured case had a halogen, a precursor or a large ligand, or was on Mo or a silicide.", "In all 26 whole reactions that were checked against tabulated enthalpies (of metal halides, carbonyls and RuO₄), all four methods put the way from the gaseous precursor to the film too far uphill, by a mean 1.6 to 1.9 eV a molecule (47% to 57% of the mean size). Their spread doesn't show this error, and how it's shared among the steps is unknown.", "A random 162 steps were searched again on PET-MAD alone, about three times as hard and from another seed. In rev-vdW-DF2 its top was over 0.1 eV lower (about 14% of a typical barrier) in 24, and that much higher in 11. Only 10 of the lower ones were converged saddles that lead to the products, and those were at most 0.5 eV lower.", "As a test of the program alone, VASP made r²SCAN+rVV10 single points on the same structures for 1099 steps of smaller fragments without spin. Its barriers differed from our DFT code's by a mean 0.004 eV (0.6% of their mean size), and by at most 0.03."], "outcome": "The top is a saddle that was converged on DFT's forces, with a negative curvature along its mode. DFT relaxations from its two sides gave the structures before and after it. Those could stop at 0.05 eV/Å, so either may be a shelf and no true minimum.", "top_above_the_reactants_eV": {"rev-vdW-DF2": 0.53, "r²SCAN+rVV10": 0.62, "optB88-vdW": 0.47, "RPBE": 0.55, "range": "0.15 eV, 28% of their mean size (0.15 eV without RPBE)"}, "reaction_energy_eV": {"rev-vdW-DF2": 0.32, "r²SCAN+rVV10": 0.27, "optB88-vdW": 0.36, "RPBE": 0.42, "range": "0.15 eV, 44% of their mean size (0.09 eV without RPBE)", "signs": "agree"}, "rates": {"about": "By transition-state theory, at kT/h over the highest in free energy of the top and the two sides, with no tunnelling, diffusion or count of equivalent paths. Where two fragments meet, a constant is per site, and is to be multiplied by both coverages. The adsorbate's atoms vibrate harmonically on a rigid slab, with imaginary modes and those under 50 cm⁻¹ raised to that, which understates the entropy of what is loosely bound.", "°C": [200, 300, 400], "forward": {"rev-vdW-DF2_zero_point_change_to_the_top_eV": -0.01, "rev-vdW-DF2_prefactor_over_the_top_at_300_°C_per_s": "3.8e+12", "log10_rate_constant_per_s": {"rev-vdW-DF2": [7.0, 8.0, 8.7], "r²SCAN+rVV10": [6.1, 7.2, 8.0], "optB88-vdW": [7.6, 8.5, 9.1], "RPBE": [6.7, 7.8, 8.5], "range": [1.5, 1.3, 1.1], "range_without_RPBE": [1.5, 1.3, 1.1]}}, "backward": {"rev-vdW-DF2_zero_point_change_to_the_top_eV": 0.0, "rev-vdW-DF2_prefactor_over_the_top_at_300_°C_per_s": "5.7e+12", "log10_rate_constant_per_s": {"rev-vdW-DF2": [10.5, 10.9, 11.2], "r²SCAN+rVV10": [9.0, 9.7, 10.2], "optB88-vdW": [11.5, 11.8, 11.9], "RPBE": [11.3, 11.5, 11.7], "range": [2.5, 2.1, 1.7], "range_without_RPBE": [2.5, 2.1, 1.7]}}}, "in_rev-vdW-DF2": {"apart": {"Ni(C2H5)Cl*": "Ni to 3 Ni; C to 1 Ni; Cl to 1 Ni", "NiCl*": "Ni to 3 Ni; Cl to 1 Ni", "C2H5*": "C to 3 Ni"}, "along_the_path": {"before": {"eV_against_the_top_on_the_structures_mesh": -0.52, "parting_Ni1–C2_Å": 1.96, "bonded": "Ni to 3 Ni; C to 1 Ni; Cl to 1 Ni"}, "top": {"eV_against_the_top_on_the_structures_mesh": 0.0, "parting_Ni1–C2_Å": 2.72, "bonded": "Ni to 3 Ni; C to 1 Ni; Cl to 1 Ni"}, "after": {"eV_against_the_top_on_the_structures_mesh": -0.16, "parting_Ni1–C2_Å": 4.09, "bonded": "Ni to 3 Ni; C to 2 Ni; H to 1 Ni; Cl to 1 Ni"}}, "at_the_top": {"bonds_to_the_slab_Å": {"Ni1–Ni(s)": [2.25, 2.36, 2.4], "C2–Ni(s)": [1.96], "Cl9–Ni(s)": [2.3]}, "own_bonds_Å": {"C2–H3": 1.13, "C2–H4": 1.1, "C2–C5": 1.52, "C5–H6": 1.11, "C5–H7": 1.1, "C5–H8": 1.1, "Ni1–Cl9": 2.19}, "bader_charge_e": -0.32, "bader_charges_e": {"Ni1": 0.31, "C2": -0.14, "H3": -0.07, "H4": 0.02, "C5": 0.03, "H6": 0.01, "H7": 0.0, "H8": -0.0, "Cl9": -0.48}, "work_function_eV": {"clean": 5.33, "with_it": 4.93}, "d_band_centre_of_the_bonded_atoms_when_clean_eV": -1.46, "moment_of_the_cell_μB": {"clean": 41.45, "with_it": 41.63}, "largest_move_of_a_slab_atom_Å": 0.29, "wavenumbers_cm-1": "37i 51 58 78 102 111 168 198 208 234 273 405 536 852 926 974 1126 1165 1323 1344 1413 1420 2553 2893 2931 2953 2976", "structure_Å": "Ni1 0.00 0.00 1.77; C2 2.40 -1.19 2.24; H3 1.43 -0.82 2.68; H4 2.38 -2.27 2.47; C5 3.55 -0.48 2.94; H6 3.44 -0.57 4.04; H7 4.52 -0.90 2.66; H8 3.58 0.60 2.70; Cl9 -1.92 -0.83 2.40; Ni(s) 0.09 -1.24 -0.10; Ni(s) -1.17 1.00 -0.02; Ni(s) 1.31 0.98 0.01; Ni(s) 2.51 -1.16 0.28; Ni(s) -2.40 -1.17 0.17"}}, "run_times": ["a search for a fragment's poses with the learned potential PET-MAD (73 atoms): 964 s on 16 vCPUs (Intel Xeon).", "a search for a step's saddles with the learned potential PET-MAD (73 atoms): 1,257 s on 16 vCPUs (AMD EPYC).", "rev-vdW-DF2 search for a saddle and its ends in our DFT code, with the learned potential PET-MAD choosing the steps (73 atoms): 2,213 s on 16 vCPUs (Intel Xeon).", "rev-vdW-DF2 relaxation of a slab in our DFT code (64 atoms): 78 s on 16 vCPUs (AMD EPYC).", "rev-vdW-DF2 single point on a slab in our DFT code, with a search for lower electronic states, 3 runs (64 to 73 atoms): 145 to 728 s each on 16 vCPUs (AMD EPYC, Intel Xeon).", "r²SCAN+rVV10 single point on a slab in our DFT code, with a search for lower electronic states, 2 runs (64 to 73 atoms): 550 to 1,456 s each on 16 vCPUs (Intel Xeon).", "optB88-vdW single point on a slab in our DFT code, with a search for lower electronic states, 2 runs (64 to 73 atoms): 158 to 174 s each on 16 vCPUs (AMD EPYC).", "RPBE single point on a slab in our DFT code, with a search for lower electronic states, 2 runs (64 to 73 atoms): 130 to 316 s each on 16 vCPUs (AMD EPYC, Intel Xeon).", "searches for saddles and their ends with a learned potential, and not DFT (73 atoms): 21 s on one shared H100.", "rev-vdW-DF2 force constants of an adsorbate by finite differences in our DFT code, 2 runs (73 atoms): 518 to 2,371 s each on 16 vCPUs (Intel Xeon)."]}